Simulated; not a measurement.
{"formula": "Sr2ZnIrO6", "space_group": "P-1", "property": "dielectric response", "method": {"name": "r²SCAN finite displacements for the vibrations and the Born charges, by forces and Berry phases, and HSE06 perturbation theory for the electronic permittivity, at 0 K, in its magnetic order", "program": "dft", "known_error": "In our tests of this method on magnetic insulators in which HSE06 gave a value, most of them with a U, the electronic permittivity was typically 5% from the measured one (12 crystals, whose mean errors reached 10%), and the static one typically 7% (15, many measured at room temperature, whose mean errors reached 21%), but no tested crystal had a moment on a 4d or 5d metal."}, "notes": ["Perturbation theory here doesn't take r²SCAN with spin, so the electronic permittivity is HSE06's, on the same structure.", "The indices and the reflectance, at normal incidence, hold well below the gap and above the vibrations, and the polarisability is by Clausius and Mossotti's relation. A single permittivity is a mean over directions, and the single index and the reflectance follow from the mean electronic permittivity. The principal indices are listed lowest first, and the birefringence is their spread.", "Tensors have x along a and y in the plane of a and b, and a Born tensor is that of the atom at its site's listed position, with a row for each direction of the field. An element's sites are numbered in the structure's order.", "The listed frequencies are harmonic, at Γ and transverse, with each degenerate set given once. Stability away from Γ wasn't calculated.", "The values leave out spin–orbit coupling.", "The remaining notes are on the crystal's structure and ground state.", "The magnetic orders were compared without spin–orbit coupling, which is strong on Ir, and can change which is lowest.", "r²SCAN can choose the wrong magnetic order, or give one to a crystal that really has none."], "caution": "Some of these results are doubtful; see the notes after them.", "structure": {"cell": {"a": 5.549, "b": 5.554, "c": 5.59, "alpha": 60.51, "beta": 60.4, "gamma": 89.93}, "sites": [["Sr", "2i", 0.2484, 0.7484, 0.5006], ["Zn", "1a", 0, 0, 0], ["Ir", "1e", 0.5, 0.5, 0], ["O", "2i", 0.2172, 0.3005, 0.9987], ["O", "2i", 0.2474, 0.2741, 0.481], ["O", "2i", 0.3113, 0.7948, 0.9765]], "relaxed_in": "r²SCAN", "starting_structure": "a calculated one from the Alexandria database"}, "values": {"static_permittivity": 23.4, "electronic_permittivity": 5.59, "ionic_permittivity": 17.8, "refractive_index": 2.36, "principal_refractive_indices": [2.356, 2.357, 2.376], "birefringence": 0.02, "reflectance_below_the_gap": 0.164, "electronic_polarisability_Å3_per_formula_unit": 17.8, "static_permittivity_tensor": [[23.8, 0.1, 0.9], [0.1, 23.6, 1.7], [0.9, 1.7, 22.8]], "electronic_permittivity_tensor": [[5.56, 0, 0.02], [0, 5.56, 0.01], [0.02, 0.01, 5.64]], "born_charges_e": [{"site": "Sr", "mean": 2.54, "tensor": [[2.48, -0.09, 0.01], [0.1, 2.48, -0.04], [-0.04, 0.01, 2.64]]}, {"site": "Zn", "mean": 3.58, "tensor": [[3.57, 0.37, -0.08], [-0.37, 3.57, 0.06], [0.08, -0.1, 3.61]]}, {"site": "Ir", "mean": 6.57, "tensor": [[6.57, -0.15, 0.04], [0.14, 6.57, 0], [-0.01, 0.03, 6.56]]}, {"site": "O1", "mean": -2.54, "tensor": [[-3.4, -1.12, 0], [-1.15, -2.43, -0.01], [-0.05, -0.01, -1.8]]}, {"site": "O2", "mean": -2.52, "tensor": [[-1.72, -0.05, 0.08], [0.05, -1.72, -0.12], [0.11, -0.1, -4.12]]}, {"site": "O3", "mean": -2.55, "tensor": [[-2.43, 1.15, -0.07], [1.12, -3.4, 0.13], [-0.05, 0.14, -1.81]]}], "infrared_active_frequencies_cm-1": [129, 131, 152, 173, 182, 185, 253, 264, 294, 320, 325, 340, 610, 618, 622], "permittivity_that_each_adds": [2.12, 1.83, 0.36, 3.11, 2.55, 2.6, 0.01, 0.01, 0.09, 1.06, 1.07, 1.21, 0.61, 0.6, 0.56], "other_optical_frequencies_cm-1": [52, 56, 133, 140, 150, 196, 381, 385, 402, 545, 546, 761], "highest_polar_longitudinal_frequency_cm-1": 741}, "ground_state": {"method": "r²SCAN", "program": "dft", "energy_above_hull_meV_per_atom": 0, "magnetic_order": "antiferromagnetic"}, "notes_on_the_results": {"notes": ["Of the 17.8 that the ions add to the mean permittivity, 3.11 comes from the vibration at 173 cm⁻¹ (kinetic energy 74% Zn and 19% O), 2.60 from that at 185 cm⁻¹ (73% Zn and 18% O) and 2.55 from that at 182 cm⁻¹ (75% Zn and 20% O). The lowest vibration that adds 0.1 or more is at 129 cm⁻¹ (66% Sr, 21% Ir and 11% O), and adds 2.12. The polar vibrations' mean frequency, weighted by what each adds and taken over inverse squares, is 181 cm⁻¹.", "The lowest optical vibration's kinetic energy is 94% O, and the highest one's 100% O.", "Where the gap without exact exchange is narrow or closed, as it is here, HSE06's electronic permittivity can be far off.", "The structure's symmetry forbids piezoelectricity.", "For comparison, the crystal was relaxed again and calculated wholly in PBEsol, with a U of 2.5 eV on Ir. Its volume there is 1.1% smaller. Its gap on the k-mesh is then 0.41 eV. That gives a mean electronic permittivity of 9.10 and a static one of 27.5, with the lowest vibration at 71 cm⁻¹. That relaxation, and any run in PBEsol with phonons or Berry phases, count in this record's times, but not in its values.", "The remaining notes are on the crystal's structure and ground state.", "The crystal's relaxation began in space group C2/m with 10 atoms in the primitive cell, and didn't keep that symmetry.", "Without a U, the gap in r²SCAN of a compound with moments on an open d shell can be several times too narrow."]}, "run_times": {"this_property": ["r²SCAN finite-difference Γ-point phonons with their ground state (20 atoms, 96 k-points, spin-polarised): 11 min on 16 vCPUs (Intel Xeon).", "r²SCAN single point with Berry-phase polarisation, 31 runs (20 atoms, 245 k-points, spin-polarised): 9 s to 2.5 min each on 16 vCPUs, summing to 35 min.", "HSE06 single point (20 atoms, 36 k-points, spin-polarised): 52 s on 16 vCPUs (Intel Xeon).", "HSE06 DFPT permittivity and Born charges with their ground state (20 atoms, 36 k-points, further k-points of its own for the field's response, spin-polarised): 14 min on 32 vCPUs (Intel Xeon).", "PBEsol+U single point, 8 runs (20 atoms, spin-polarised): from 16 s (24 k-points, light settings) to 32 s (36 k-points) on 4 vCPUs (Intel Xeon), summing to 3.0 min.", "PBEsol+U single point, 2 runs (20 atoms, spin-polarised): 23 s (150 k-points) and 37 s (192 k-points) on 16 vCPUs (Intel Xeon).", "PBEsol+U search for the lowest filling of the orbitals, 2 runs (20 atoms, 12 k-points, spin-polarised, light settings): 11 to 14 s each on 4 vCPUs (Intel Xeon).", "PBEsol+U relaxation (20 atoms, 72 k-points, spin-polarised, 10 steps): 57 s on 16 vCPUs (Intel Xeon).", "PBEsol+U single point with band energies, 3 runs (20 atoms, 150 k-points, spin-polarised): from 12 s (bands at 30 k-points) to 30 s (bands at 275 k-points) on 16 vCPUs, summing to 68 s.", "PBEsol+U DFPT Γ-point phonons, permittivity and Born charges with their ground state (20 atoms, 150 k-points, further k-points of its own for the field's response, spin-polarised): 4.4 min on 16 vCPUs (Intel Xeon).", "Together these used 22 vCPU-hours."]}}